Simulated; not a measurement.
{"series": "A surface atom takes a neighbour's end group (the atom's end groups: F₃; the atom's bonds to the solid: 1; the earlier steps: 2 × F₂; the group that moves: F)", "what_changes": "the surface and its site", "about": "These values are gathered from the members' own records, and the series may have further members that aren't given here. A pair of members is compared in the methods that have both. The methods disagree on it if two put it in opposite orders, each by more than any stated margin, and it's otherwise too close to tell if one is within that margin. Signs are counted likewise. A percentage is null where the mean size is within the margin. Agreement between methods doesn't show that they're right.", "quantities": [{"quantity": "the barrier from the lowest earlier minimum on the surface to the saddle, in eV", "methods_and_checks": [{"for": ["Si(100)-(2×1), with one F on each dimer atom; site 1; (*Si)SiF₃", "Si₀.₅Ge₀.₅(100)-(2×1), with one F on each dimer atom; site 1; (*Ge)GeF₃", "Si₀.₅Ge₀.₅(100)-(2×1), with one F on each dimer atom; site 2; (*Si)SiF₃", "Si₀.₅Ge₀.₅(100)-(2×1), with one F on each dimer atom; site 3; (*Si)GeF₃", "Si₀.₅Ge₀.₅(100)-(2×1), with one F on each dimer atom; site 4; (*Ge)SiF₃"], "about": "Plane-wave PAW DFT on slabs in the DFT code, with no zero-point terms. A learned potential proposed the structures, r²SCAN+rVV10 converged them, and any other method is a single point on those. Against seven measured activation energies of eliminations from silanes, halodisilanes and germanes in the gas, r²SCAN+rVV10 with zero-point terms was off by 0.18 eV on average (8%), and missed our mark on the changes between like reactions (0.28 eV off, or about 100% of their mean size). On those molecules ωB97M-V (7%) and CCSD(T) (5%) met our marks. Taking SiF₂, SiCl₂, GeCl₂ or GeBr₂ out of a whole dimer on a perfect (100) terrace needed about twice the energy that their measured desorption temperatures imply (2.1 eV or 93% more, for an assumed prefactor of 10¹⁴ per second), which missed our mark, so a real face probably loses them by another route. RPBE has no dispersion term, so can put a state that dispersion binds, as it does a large adsorbed molecule, far too high. The methods' agreement is therefore also counted without it. A value “on a cluster” is a hybrid's on the slab, corrected to the named method on a cluster that is cut from it, and so isn't independent of that hybrid's."}, {"for": ["Si(111), with one F on each top Si atom; site 1; (*Si)SiF₃"], "about": "Plane-wave PAW DFT on slabs in the DFT code, with no zero-point terms. A learned potential proposed the structures, r²SCAN+rVV10 converged them, and any other method is a single point on those. Against seven measured activation energies of eliminations from silanes, halodisilanes and germanes in the gas, r²SCAN+rVV10 with zero-point terms was off by 0.18 eV on average (8%), and missed our mark on the changes between like reactions (0.28 eV off, or about 100% of their mean size). On those molecules ωB97M-V (7%) and CCSD(T) (5%) met our marks. Taking SiF₂, SiCl₂, GeCl₂ or GeBr₂ out of a whole dimer on a perfect (100) terrace needed about twice the energy that their measured desorption temperatures imply (2.1 eV or 93% more, for an assumed prefactor of 10¹⁴ per second), which missed our mark, so a real face probably loses them by another route. RPBE has no dispersion term, so can put a state that dispersion binds, as it does a large adsorbed molecule, far too high. The methods' agreement is therefore also counted without it."}], "members": [{"member": "Si(100)-(2×1), with one F on each dimer atom; site 1; (*Si)SiF₃", "note": "Earlier steps left its group in a pit, and the value includes the relief of any strain there.", "r²SCAN+rVV10": 1.5, "HSE06-D3(BJ)": 1.47, "rev-vdW-DF2": 1.33, "RPBE": 1.17, "ωB97M-V on a cluster": 1.55}, {"member": "Si(111), with one F on each top Si atom; site 1; (*Si)SiF₃", "note": "Its own record lists a doubt. In the surface before the step F74 lies 2.4 Å under Si46, where it may not get directly from the gas. Earlier steps left its group in a pit, and the value includes the relief of any strain there.", "r²SCAN+rVV10": 1.02, "HSE06-D3(BJ)": 1.03, "rev-vdW-DF2": 0.91, "RPBE": 0.9}, {"member": "Si₀.₅Ge₀.₅(100)-(2×1), with one F on each dimer atom; site 1; (*Ge)GeF₃", "note": "Only a later part of the step has a saddle. Earlier steps left its group in a pit, and the value includes the relief of any strain there."}, {"member": "Si₀.₅Ge₀.₅(100)-(2×1), with one F on each dimer atom; site 2; (*Si)SiF₃", "note": "Its own record lists a doubt. Earlier steps left its group in a pit, and the value includes the relief of any strain there.", "r²SCAN+rVV10": 0.78, "HSE06-D3(BJ)": 0.76, "rev-vdW-DF2": 0.65, "RPBE": 0.57, "ωB97M-V on a cluster": 0.78}, {"member": "Si₀.₅Ge₀.₅(100)-(2×1), with one F on each dimer atom; site 3; (*Si)GeF₃", "note": "Its own record lists a doubt. Its path starts after some of the surface's atoms have changed their bonds, whose barrier wasn't calculated. Earlier steps left its group in a pit, and the value includes the relief of any strain there.", "r²SCAN+rVV10": 2.54, "HSE06-D3(BJ)": 2.48, "rev-vdW-DF2": 2.26, "RPBE": 1.99, "ωB97M-V on a cluster": 2.8}, {"member": "Si₀.₅Ge₀.₅(100)-(2×1), with one F on each dimer atom; site 4; (*Ge)SiF₃", "note": "Its own record lists a doubt. Earlier steps left its group in a pit, and the value includes the relief of any strain there.", "r²SCAN+rVV10": 0.6, "HSE06-D3(BJ)": 0.64, "rev-vdW-DF2": 0.51, "RPBE": 0.48, "ωB97M-V on a cluster": 0.65}], "agreement": {"margin": 0.03, "all methods but RPBE and ωB97M-V on a cluster": {"on_each_member's_sign": {"agree": 5, "disagree": 0}, "on_each_pair's_order": {"agree": 10, "disagree": 0}}, "all methods": {"on_each_member's_sign": {"agree": 5, "disagree": 0}, "on_each_pair's_order": {"agree": 10, "disagree": 0}}, "HSE06-D3(BJ) against r²SCAN+rVV10": {"on_each_member's_sign": {"agree": 5, "disagree": 0}, "on_each_pair's_order": {"agree": 10, "disagree": 0}, "mean_difference": -0.012, "mean_absolute_difference_as_percent_of_the_mean_size": 2.5, "mean_absolute_difference_in_changes_between_members_as_percent_of_their_mean_size": 5.2}, "rev-vdW-DF2 against r²SCAN+rVV10": {"on_each_member's_sign": {"agree": 5, "disagree": 0}, "on_each_pair's_order": {"agree": 10, "disagree": 0}, "mean_difference": -0.156, "mean_absolute_difference_as_percent_of_the_mean_size": 12.1, "mean_absolute_difference_in_changes_between_members_as_percent_of_their_mean_size": 9.6}, "RPBE against r²SCAN+rVV10": {"on_each_member's_sign": {"agree": 5, "disagree": 0}, "on_each_pair's_order": {"agree": 10, "disagree": 0}, "mean_difference": -0.266, "mean_absolute_difference_as_percent_of_the_mean_size": 20.7, "mean_absolute_difference_in_changes_between_members_as_percent_of_their_mean_size": 23.3}, "ωB97M-V on a cluster against r²SCAN+rVV10": {"on_each_member's_sign": {"agree": 4, "disagree": 0}, "on_each_pair's_order": {"agree": 6, "disagree": 0}, "mean_difference": 0.09, "mean_absolute_difference_as_percent_of_the_mean_size": 6.6, "mean_absolute_difference_in_changes_between_members_as_percent_of_their_mean_size": 11.9}}}, {"quantity": "the largest rise on the whole way from the reactants to the products, any desorption included, in eV", "methods_and_checks": [{"for": ["Si(100)-(2×1), with one F on each dimer atom; site 1; (*Si)SiF₃", "Si₀.₅Ge₀.₅(100)-(2×1), with one F on each dimer atom; site 1; (*Ge)GeF₃", "Si₀.₅Ge₀.₅(100)-(2×1), with one F on each dimer atom; site 2; (*Si)SiF₃", "Si₀.₅Ge₀.₅(100)-(2×1), with one F on each dimer atom; site 3; (*Si)GeF₃", "Si₀.₅Ge₀.₅(100)-(2×1), with one F on each dimer atom; site 4; (*Ge)SiF₃"], "about": "Plane-wave PAW DFT on slabs in the DFT code, with no zero-point terms. A learned potential proposed the structures, r²SCAN+rVV10 converged them, and any other method is a single point on those. Against seven measured activation energies of eliminations from silanes, halodisilanes and germanes in the gas, r²SCAN+rVV10 with zero-point terms was off by 0.18 eV on average (8%), and missed our mark on the changes between like reactions (0.28 eV off, or about 100% of their mean size). On those molecules ωB97M-V (7%) and CCSD(T) (5%) met our marks. Taking SiF₂, SiCl₂, GeCl₂ or GeBr₂ out of a whole dimer on a perfect (100) terrace needed about twice the energy that their measured desorption temperatures imply (2.1 eV or 93% more, for an assumed prefactor of 10¹⁴ per second), which missed our mark, so a real face probably loses them by another route. RPBE has no dispersion term, so can put a state that dispersion binds, as it does a large adsorbed molecule, far too high. The methods' agreement is therefore also counted without it. A value “on a cluster” is a hybrid's on the slab, corrected to the named method on a cluster that is cut from it, and so isn't independent of that hybrid's."}, {"for": ["Si(111), with one F on each top Si atom; site 1; (*Si)SiF₃"], "about": "Plane-wave PAW DFT on slabs in the DFT code, with no zero-point terms. A learned potential proposed the structures, r²SCAN+rVV10 converged them, and any other method is a single point on those. Against seven measured activation energies of eliminations from silanes, halodisilanes and germanes in the gas, r²SCAN+rVV10 with zero-point terms was off by 0.18 eV on average (8%), and missed our mark on the changes between like reactions (0.28 eV off, or about 100% of their mean size). On those molecules ωB97M-V (7%) and CCSD(T) (5%) met our marks. Taking SiF₂, SiCl₂, GeCl₂ or GeBr₂ out of a whole dimer on a perfect (100) terrace needed about twice the energy that their measured desorption temperatures imply (2.1 eV or 93% more, for an assumed prefactor of 10¹⁴ per second), which missed our mark, so a real face probably loses them by another route. RPBE has no dispersion term, so can put a state that dispersion binds, as it does a large adsorbed molecule, far too high. The methods' agreement is therefore also counted without it."}], "members": [{"member": "Si(100)-(2×1), with one F on each dimer atom; site 1; (*Si)SiF₃", "note": "Earlier steps left its group in a pit, and the value includes the relief of any strain there.", "r²SCAN+rVV10": 1.5, "HSE06-D3(BJ)": 1.47, "rev-vdW-DF2": 1.33, "RPBE": 1.17, "ωB97M-V on a cluster": 1.55}, {"member": "Si(111), with one F on each top Si atom; site 1; (*Si)SiF₃", "note": "Its own record lists a doubt. In the surface before the step F74 lies 2.4 Å under Si46, where it may not get directly from the gas. Earlier steps left its group in a pit, and the value includes the relief of any strain there.", "r²SCAN+rVV10": 1.02, "HSE06-D3(BJ)": 1.03, "rev-vdW-DF2": 0.91, "RPBE": 0.9}, {"member": "Si₀.₅Ge₀.₅(100)-(2×1), with one F on each dimer atom; site 1; (*Ge)GeF₃", "note": "Only a later part of the step has a saddle. Earlier steps left its group in a pit, and the value includes the relief of any strain there."}, {"member": "Si₀.₅Ge₀.₅(100)-(2×1), with one F on each dimer atom; site 2; (*Si)SiF₃", "note": "Its own record lists a doubt. Earlier steps left its group in a pit, and the value includes the relief of any strain there.", "r²SCAN+rVV10": 0.78, "HSE06-D3(BJ)": 0.76, "rev-vdW-DF2": 0.65, "RPBE": 0.57, "ωB97M-V on a cluster": 0.78}, {"member": "Si₀.₅Ge₀.₅(100)-(2×1), with one F on each dimer atom; site 3; (*Si)GeF₃", "note": "Its own record lists a doubt. Its path starts after some of the surface's atoms have changed their bonds, whose barrier wasn't calculated. Earlier steps left its group in a pit, and the value includes the relief of any strain there.", "r²SCAN+rVV10": 2.63, "HSE06-D3(BJ)": 2.48, "rev-vdW-DF2": 2.26, "RPBE": 1.99, "ωB97M-V on a cluster": 2.8}, {"member": "Si₀.₅Ge₀.₅(100)-(2×1), with one F on each dimer atom; site 4; (*Ge)SiF₃", "note": "Its own record lists a doubt. Earlier steps left its group in a pit, and the value includes the relief of any strain there.", "r²SCAN+rVV10": 0.6, "HSE06-D3(BJ)": 0.64, "rev-vdW-DF2": 0.51, "RPBE": 0.48, "ωB97M-V on a cluster": 0.65}], "agreement": {"margin": 0.03, "all methods but RPBE and ωB97M-V on a cluster": {"on_each_member's_sign": {"agree": 5, "disagree": 0}, "on_each_pair's_order": {"agree": 10, "disagree": 0}}, "all methods": {"on_each_member's_sign": {"agree": 5, "disagree": 0}, "on_each_pair's_order": {"agree": 10, "disagree": 0}}, "HSE06-D3(BJ) against r²SCAN+rVV10": {"on_each_member's_sign": {"agree": 5, "disagree": 0}, "on_each_pair's_order": {"agree": 10, "disagree": 0}, "mean_difference": -0.03, "mean_absolute_difference_as_percent_of_the_mean_size": 3.8, "mean_absolute_difference_in_changes_between_members_as_percent_of_their_mean_size": 8.8}, "rev-vdW-DF2 against r²SCAN+rVV10": {"on_each_member's_sign": {"agree": 5, "disagree": 0}, "on_each_pair's_order": {"agree": 10, "disagree": 0}, "mean_difference": -0.174, "mean_absolute_difference_as_percent_of_the_mean_size": 13.3, "mean_absolute_difference_in_changes_between_members_as_percent_of_their_mean_size": 13.0}, "RPBE against r²SCAN+rVV10": {"on_each_member's_sign": {"agree": 5, "disagree": 0}, "on_each_pair's_order": {"agree": 10, "disagree": 0}, "mean_difference": -0.284, "mean_absolute_difference_as_percent_of_the_mean_size": 21.7, "mean_absolute_difference_in_changes_between_members_as_percent_of_their_mean_size": 26.2}, "ωB97M-V on a cluster against r²SCAN+rVV10": {"on_each_member's_sign": {"agree": 4, "disagree": 0}, "on_each_pair's_order": {"agree": 6, "disagree": 0}, "mean_difference": 0.0675, "mean_absolute_difference_as_percent_of_the_mean_size": 4.9, "mean_absolute_difference_in_changes_between_members_as_percent_of_their_mean_size": 7.5}}}, {"quantity": "the reaction energy, in eV", "methods_and_checks": [{"for": ["Si(100)-(2×1), with one F on each dimer atom; site 1; (*Si)SiF₃", "Si₀.₅Ge₀.₅(100)-(2×1), with one F on each dimer atom; site 1; (*Ge)GeF₃", "Si₀.₅Ge₀.₅(100)-(2×1), with one F on each dimer atom; site 2; (*Si)SiF₃", "Si₀.₅Ge₀.₅(100)-(2×1), with one F on each dimer atom; site 3; (*Si)GeF₃", "Si₀.₅Ge₀.₅(100)-(2×1), with one F on each dimer atom; site 4; (*Ge)SiF₃"], "about": "Plane-wave PAW DFT on slabs in the DFT code, with no zero-point terms. A learned potential proposed the structures, r²SCAN+rVV10 converged them, and any other method is a single point on those. Against seven measured activation energies of eliminations from silanes, halodisilanes and germanes in the gas, r²SCAN+rVV10 with zero-point terms was off by 0.18 eV on average (8%), and missed our mark on the changes between like reactions (0.28 eV off, or about 100% of their mean size). On those molecules ωB97M-V (7%) and CCSD(T) (5%) met our marks. Taking SiF₂, SiCl₂, GeCl₂ or GeBr₂ out of a whole dimer on a perfect (100) terrace needed about twice the energy that their measured desorption temperatures imply (2.1 eV or 93% more, for an assumed prefactor of 10¹⁴ per second), which missed our mark, so a real face probably loses them by another route. RPBE has no dispersion term, so can put a state that dispersion binds, as it does a large adsorbed molecule, far too high. The methods' agreement is therefore also counted without it. A value “on a cluster” is a hybrid's on the slab, corrected to the named method on a cluster that is cut from it, and so isn't independent of that hybrid's."}, {"for": ["Si(111), with one F on each top Si atom; site 1; (*Si)SiF₃"], "about": "Plane-wave PAW DFT on slabs in the DFT code, with no zero-point terms. A learned potential proposed the structures, r²SCAN+rVV10 converged them, and any other method is a single point on those. Against seven measured activation energies of eliminations from silanes, halodisilanes and germanes in the gas, r²SCAN+rVV10 with zero-point terms was off by 0.18 eV on average (8%), and missed our mark on the changes between like reactions (0.28 eV off, or about 100% of their mean size). On those molecules ωB97M-V (7%) and CCSD(T) (5%) met our marks. Taking SiF₂, SiCl₂, GeCl₂ or GeBr₂ out of a whole dimer on a perfect (100) terrace needed about twice the energy that their measured desorption temperatures imply (2.1 eV or 93% more, for an assumed prefactor of 10¹⁴ per second), which missed our mark, so a real face probably loses them by another route. RPBE has no dispersion term, so can put a state that dispersion binds, as it does a large adsorbed molecule, far too high. The methods' agreement is therefore also counted without it."}], "members": [{"member": "Si(100)-(2×1), with one F on each dimer atom; site 1; (*Si)SiF₃", "note": "Earlier steps left its group in a pit, and the value includes the relief of any strain there.", "r²SCAN+rVV10": 0.92, "HSE06-D3(BJ)": 0.8, "rev-vdW-DF2": 0.6, "RPBE": -0.42, "ωB97M-V on a cluster": 1.03}, {"member": "Si(111), with one F on each top Si atom; site 1; (*Si)SiF₃", "note": "Its own record lists a doubt. In the surface before the step F74 lies 2.4 Å under Si46, where it may not get directly from the gas. Earlier steps left its group in a pit, and the value includes the relief of any strain there.", "r²SCAN+rVV10": 0.04, "HSE06-D3(BJ)": -0.17, "rev-vdW-DF2": -0.28, "RPBE": -1.37}, {"member": "Si₀.₅Ge₀.₅(100)-(2×1), with one F on each dimer atom; site 1; (*Ge)GeF₃", "note": "Its own record lists a doubt. Earlier steps left its group in a pit, and the value includes the relief of any strain there.", "r²SCAN+rVV10": 1.66, "HSE06-D3(BJ)": 1.48, "rev-vdW-DF2": 1.22, "RPBE": 0.06, "ωB97M-V on a cluster": 1.84}, {"member": "Si₀.₅Ge₀.₅(100)-(2×1), with one F on each dimer atom; site 2; (*Si)SiF₃", "note": "Its own record lists a doubt. Earlier steps left its group in a pit, and the value includes the relief of any strain there. It's to the lowest product found, which is at another bond or site than the path. The path's own is +0.19 eV in r²SCAN+rVV10. r²SCAN+rVV10 chose that product, and in RPBE the record's other one is lower.", "r²SCAN+rVV10": 0.12, "HSE06-D3(BJ)": 0.01, "rev-vdW-DF2": -0.24, "RPBE": -1.13, "ωB97M-V on a cluster": -0.01}, {"member": "Si₀.₅Ge₀.₅(100)-(2×1), with one F on each dimer atom; site 3; (*Si)GeF₃", "note": "Its own record lists a doubt. Its path starts after some of the surface's atoms have changed their bonds, whose barrier wasn't calculated. Earlier steps left its group in a pit, and the value includes the relief of any strain there.", "r²SCAN+rVV10": 2.63, "HSE06-D3(BJ)": 2.42, "rev-vdW-DF2": 2.16, "RPBE": 0.99, "ωB97M-V on a cluster": 2.76}, {"member": "Si₀.₅Ge₀.₅(100)-(2×1), with one F on each dimer atom; site 4; (*Ge)SiF₃", "note": "Its own record lists a doubt. Earlier steps left its group in a pit, and the value includes the relief of any strain there.", "r²SCAN+rVV10": -0.21, "HSE06-D3(BJ)": -0.3, "rev-vdW-DF2": -0.65, "RPBE": -1.62, "ωB97M-V on a cluster": -0.03}], "agreement": {"margin": 0.03, "all methods but RPBE and ωB97M-V on a cluster": {"on_each_member's_sign": {"agree": 4, "disagree": 2}, "on_each_pair's_order": {"agree": 15, "disagree": 0}}, "all methods": {"on_each_member's_sign": {"agree": 2, "disagree": 3, "too_close_to_tell": 1}, "on_each_pair's_order": {"agree": 14, "disagree": 0, "too_close_to_tell": 1}}, "HSE06-D3(BJ) against r²SCAN+rVV10": {"on_each_member's_sign": {"agree": 4, "disagree": 1, "too_close_to_tell": 1}, "on_each_pair's_order": {"agree": 15, "disagree": 0}, "mean_difference": -0.153, "mean_absolute_difference_as_percent_of_the_mean_size": 16.5, "mean_absolute_difference_in_changes_between_members_as_percent_of_their_mean_size": 4.8}, "rev-vdW-DF2 against r²SCAN+rVV10": {"on_each_member's_sign": {"agree": 4, "disagree": 2}, "on_each_pair's_order": {"agree": 15, "disagree": 0}, "mean_difference": -0.392, "mean_absolute_difference_as_percent_of_the_mean_size": 42.1, "mean_absolute_difference_in_changes_between_members_as_percent_of_their_mean_size": 6.0}, "RPBE against r²SCAN+rVV10": {"on_each_member's_sign": {"agree": 3, "disagree": 3}, "on_each_pair's_order": {"agree": 15, "disagree": 0}, "mean_difference": -1.44, "mean_absolute_difference_as_percent_of_the_mean_size": 155.0, "mean_absolute_difference_in_changes_between_members_as_percent_of_their_mean_size": 13.7}, "ωB97M-V on a cluster against r²SCAN+rVV10": {"on_each_member's_sign": {"agree": 3, "disagree": 0, "too_close_to_tell": 2}, "on_each_pair's_order": {"agree": 9, "disagree": 0, "too_close_to_tell": 1}, "mean_difference": 0.094, "mean_absolute_difference_as_percent_of_the_mean_size": 13.2, "mean_absolute_difference_in_changes_between_members_as_percent_of_their_mean_size": 9.6}}}]}